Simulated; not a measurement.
{"material": "amorphous Al₅₄Ti₄₆ oxide", "family": "amorphous high-κ oxides", "design": {"base": "Al", "second": "Ti", "second_percent": 46, "third": null, "third_percent": 0, "fourth": null, "fourth_percent": 0, "nitrogen": 0}, "nominal_atomic_percent": {"Al": 19.78, "O": 63.37, "Ti": 16.85}, "method": "One cell of this glass, which learned potentials quenched from the melt and DFT then relaxed. One cell's values scatter about the glass's. Springs kept the hot anions from pairing. So fast a quench leaves more disorder than a real glass has, and the composition may really crystallise or unmix. VASP then calculated the cells in r²SCAN+rVV10 at one k-point, without spin. A cell counts as relaxed if no force is over 0.15 eV/Å. A learned potential proposes how the ions follow a strain or a field, and directions in which it slides are pinned. That can leave one cell's modulus a fifth too high. The moduli are Voigt's averages, an upper bound. Neighbours are counted within 1.32 times the cation's usual distance to its three nearest anions, and their means are over the cations. The mean bond length averages each kind of bond's median. The formation energy is from the elements' crystals and molecules, whose runs had their own cutoff and k-meshes, with no correction. The electrons' responses are plain r²SCAN's. The spectrum is of independent electrons on a finer mesh, with the empty bands raised by HSE06's shift. Tauc's line is fitted where α is 30,000 to 200,000 per cm, and no gap is given where it ends well below the cells' lowest transitions. The index is at 633 nm, from ε∞ in a finite field, with that spectrum's dispersion.", "check_against_measurements": {"summary": "Against measurements on dense films and bulk glasses of oxides and oxynitrides, this method's mean error, and its root-mean-square error in a change, were: density 1% low and 5% (45 cases); Young's modulus 18% low and 21% (29 cases); index 1% high and 3% (34 cases); dielectric constant κ 3% low and 37% (76 cases); Tauc gap 13% low and 23% (31 cases, and 1 with no value). Over amorphous materials of all sorts, they were 1% high and 2% for 50 bond lengths, and 1% high and 13% for 53 coordination numbers. No formation energy or thermal conductivity was compared.", "properties": {"density": {"bar": "met", "least_change_taken_as_resolved": "12%"}, "Young's modulus": {"bar": "missed, with an error in a change of 21% (23% among films), against a bar of 11% and 64% for predicting no change", "least_change_taken_as_resolved": "26%"}, "refractive index": {"bar": "missed, with an error in a change of 4.1% among films, against a bar of 3.5% and 19% for predicting no change", "least_change_taken_as_resolved": "7%"}, "dielectric constant κ": {"bar": "missed, with an error in a change of 37% (45% among films), against a bar of 15% and 90% for predicting no change", "least_change_taken_as_resolved": "57%"}, "Tauc gap": {"bar": "missed, with an error in a change of 23%, against a bar of 9% and 39% for predicting no change", "least_change_taken_as_resolved": "26%"}, "mean bond length": {"bar": "missed, with an error in a change of 2.7% among films, against a bar of 2% and 22% for predicting no change", "least_change_taken_as_resolved": "4%"}, "mean coordination number": {"bar": "missed, with an error in a change of 13% (15% among films), against a bar of 10% and 69% for predicting no change", "least_change_taken_as_resolved": "17%"}}}, "atoms_in_the_cell": {"Al": 20, "O": 64, "Ti": 17}, "density_g_per_cm3": 3.533, "youngs_modulus_gpa": 150.326, "mean_coordination": 5.135, "mean_bond_length_angstrom": 1.874, "formation_energy_ev_per_atom": -3.253, "static_dielectric_constant": 17.923, "refractive_index": 2.04, "tauc_gap_ev": 4.287, "bulk_modulus_gpa": 131.344, "shear_modulus_gpa": 57.409, "electronic_dielectric_constant": 3.984, "hse06_gap_between_levels_at_gamma_ev": 4.343, "failures": [], "structure_from_the_learned_potential": {"cubic_cell_side_angstrom": 10.368, "positions_angstrom": {"Al": [[1.127, 6.76, 10.348], [7.571, 9.101, 3.634], [0.705, 9.217, 5.76], [9.411, 1.999, 2.076], [5.95, 7.708, 1.137], [5.597, 9.224, 9.294], [10.271, 7.849, 7.825], [8.665, 5.662, 1.577], [9.68, 5.019, 8.956], [7.491, 3.429, 0.226], [0.162, 9.823, 3.164], [3.048, 8.703, 10.157], [2.171, 1.102, 1.586], [6.91, 10.2, 6.708], [9.317, 6.713, 4.785], [6.152, 7.132, 5.214], [1.313, 1.834, 4.792], [3.775, 8.047, 6.976], [1.262, 3.978, 0.9], [0.417, 4.704, 3.449]], "O": [[4.73, 8.181, 5.425], [2.319, 0.704, 8.451], [5.935, 0.65, 9.202], [4.041, 1.286, 1.213], [6.157, 8.975, 2.586], [8.194, 1.838, 0.782], [0.846, 5.071, 9.938], [7.348, 10.218, 4.998], [5.727, 3.258, 10.33], [10.026, 7.024, 0.892], [0.762, 5.9, 4.958], [3.291, 6.737, 3.462], [9.84, 7.962, 6.008], [10.257, 3.525, 2.028], [3.788, 6.289, 7.209], [2.007, 10.01, 0.413], [1.088, 8.495, 3.846], [10.055, 1.499, 9.084], [8.822, 5.249, 5.695], [8.356, 1.754, 3.451], [9.619, 9.928, 10.327], [5.255, 1.077, 3.698], [6.64, 6.335, 6.685], [9.405, 5.829, 3.182], [0.185, 6.081, 7.711], [3.833, 4.073, 5.24], [0.412, 0.833, 2.119], [1.234, 8.097, 9.193], [3.282, 4.606, 0.281], [1.975, 2.458, 0.455], [8.814, 4.629, 0.089], [7.251, 9.406, 0.02], [2.686, 7.175, 0.693], [2.355, 8.594, 6.051], [5.991, 7.328, 9.649], [0.572, 3.45, 4.713], [4.688, 9.016, 0.596], [8.035, 2.628, 6.084], [1.702, 5.064, 2.27], [3.932, 2.802, 8.464], [0.373, 0.293, 4.735], [7.617, 7.112, 1.348], [7.621, 2.588, 8.827], [9.624, 3.806, 7.639], [5.183, 6.173, 1.662], [2.963, 1.668, 5.679], [8.813, 7.796, 8.901], [3.932, 8.805, 8.576], [8.258, 0.363, 7.717], [7.377, 4.338, 1.899], [5.858, 1.262, 6.635], [3.314, 9.638, 2.987], [4.197, 3.875, 2.563], [0.64, 1.849, 6.636], [5.891, 5.831, 4.153], [2.081, 4.028, 7.176], [7.727, 7.635, 4.54], [6.393, 8.813, 7.618], [5.793, 3.955, 7.209], [8.982, 9.215, 2.571], [0.334, 9.614, 7.523], [6.053, 3.268, 4.204], [7.94, 5.395, 8.41], [2.435, 1.931, 3.289]], "Ti": [[5.841, 2.232, 8.2], [7.632, 4.512, 6.825], [0.517, 4.763, 6.315], [4.8, 10.327, 2.29], [2.955, 8.265, 4.195], [0.838, 10.314, 9.189], [7.17, 7.126, 8.317], [8.08, 0.63, 9.662], [8.835, 8.427, 0.659], [2.399, 2.086, 7.341], [3.971, 4.57, 6.959], [5.893, 4.674, 2.896], [3.948, 2.97, 0.103], [4.066, 2.67, 4.053], [9.359, 1.953, 7.42], [7.078, 1.817, 4.645], [3.387, 5.816, 1.824]]}}, "structure_relaxed_by_dft": {"cubic_cell_side_angstrom": 10.377, "positions_angstrom": {"Al": [[1.128, 6.772, 10.366], [7.571, 9.12, 3.643], [0.709, 9.213, 5.75], [9.414, 1.984, 2.078], [5.95, 7.71, 1.142], [5.605, 9.234, 9.305], [10.28, 7.856, 7.823], [8.665, 5.671, 1.575], [9.69, 5.032, 8.963], [7.5, 3.434, 0.223], [0.164, 9.826, 3.162], [3.057, 8.702, 10.174], [2.173, 1.101, 1.582], [6.907, 10.219, 6.724], [9.321, 6.72, 4.778], [6.159, 7.132, 5.218], [1.317, 1.833, 4.797], [3.785, 8.059, 6.984], [1.236, 3.98, 0.903], [0.409, 4.7, 3.449]], "O": [[4.734, 8.179, 5.428], [2.299, 0.741, 8.485], [5.97, 0.648, 9.198], [4.042, 1.28, 1.211], [6.16, 8.984, 2.589], [8.21, 1.842, 0.77], [0.849, 5.082, 9.948], [7.348, 10.233, 5.012], [5.738, 3.251, 10.323], [10.024, 7.031, 0.892], [0.759, 5.901, 4.953], [3.292, 6.723, 3.474], [9.851, 7.961, 6.007], [10.255, 3.514, 2.033], [3.786, 6.302, 7.218], [2.016, 10.013, 0.418], [1.087, 8.495, 3.855], [10.047, 1.492, 9.093], [8.846, 5.26, 5.707], [8.354, 1.75, 3.447], [9.627, 9.928, 10.326], [5.248, 1.077, 3.703], [6.648, 6.336, 6.689], [9.403, 5.823, 3.183], [0.19, 6.09, 7.718], [3.846, 4.078, 5.256], [0.412, 0.826, 2.109], [1.233, 8.113, 9.207], [3.303, 4.612, 0.272], [1.986, 2.475, 0.468], [8.821, 4.639, 0.085], [7.26, 9.404, 0.009], [2.689, 7.177, 0.7], [2.363, 8.607, 6.056], [5.985, 7.328, 9.655], [0.594, 3.455, 4.713], [4.698, 9.023, 0.596], [8.058, 2.643, 6.086], [1.684, 5.074, 2.258], [3.943, 2.817, 8.462], [0.384, 0.293, 4.731], [7.62, 7.117, 1.343], [7.633, 2.605, 8.826], [9.653, 3.807, 7.658], [5.181, 6.182, 1.671], [2.964, 1.682, 5.684], [8.82, 7.797, 8.896], [3.932, 8.82, 8.586], [8.269, 0.365, 7.724], [7.374, 4.341, 1.892], [5.872, 1.283, 6.643], [3.317, 9.623, 2.992], [4.186, 3.889, 2.58], [0.645, 1.852, 6.641], [5.9, 5.831, 4.158], [2.087, 4.033, 7.19], [7.73, 7.643, 4.539], [6.396, 8.822, 7.627], [5.806, 3.964, 7.214], [8.983, 9.231, 2.578], [0.347, 9.618, 7.521], [6.051, 3.262, 4.203], [7.958, 5.405, 8.408], [2.439, 1.913, 3.292]], "Ti": [[5.848, 2.254, 8.217], [7.64, 4.523, 6.826], [0.519, 4.775, 6.318], [4.8, 10.332, 2.303], [2.96, 8.257, 4.206], [0.835, 10.294, 9.203], [7.171, 7.134, 8.324], [8.088, 0.637, 9.654], [8.832, 8.437, 0.659], [2.399, 2.098, 7.352], [3.977, 4.576, 6.977], [5.892, 4.676, 2.896], [3.941, 2.976, 0.095], [4.064, 2.665, 4.071], [9.374, 1.965, 7.429], [7.087, 1.825, 4.662], [3.388, 5.805, 1.836]]}}, "run_times": ["melt and quench on the learned potential PET-MAD-S 1.6 (with VASP's single points, to correct its pressure), 6 runs (101 atoms): 3,215 to 3,490 s each on 4 vCPUs (Intel Xeon).", "r²SCAN+rVV10 relaxation in VASP, 6 runs (101 atoms): 420 to 5,293 s each on 16 vCPUs (AMD EPYC, Intel Xeon).", "r²SCAN response to a field in VASP, 4 runs (101 atoms): 870 to 1,625 s each on 16 vCPUs (AMD EPYC, Intel Xeon).", "r²SCAN+rVV10 force constants in VASP, 4 runs (101 atoms): 547 to 1,170 s each on 16 vCPUs (AMD EPYC, Intel Xeon).", "r²SCAN+rVV10 elastic constants in VASP, 6 runs (101 atoms): 766 to 2,235 s each on 16 vCPUs (AMD EPYC, Intel Xeon).", "HSE06 levels in VASP, 4 runs (101 atoms): 155 to 399 s each on 16 vCPUs (AMD EPYC, Intel Xeon).", "r²SCAN optical spectrum in VASP, 4 runs (101 atoms): 462 to 863 s each on 16 vCPUs (AMD EPYC, Intel Xeon)."]}